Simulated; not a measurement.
{"formula": "NaCu2(SO4)2(OH)·H2O", "space_group": "Cm", "property": "effective masses", "method": {"name": "r²SCAN without spin–orbit coupling or phonons, as the bare bands' conductivity masses, averaged over each edge's carriers at 300 K", "program": "The DFT code and BoltzTraP2 26.3.1"}, "notes": ["A carrier's mass is the harmonic mean over directions.", "The distance to the next band is the least at one k-point, among the states within 0.1 eV of the edge.", "The moments are held in their order, which a real crystal may have lost at 300 K. Another order, even of nearly the same energy, can halve or double a heavy mass.", "Values are capped at 50 mₑ. A heavier mass is only rough, and the interpolation's noise can make it far too light.", "Coordinates of k are in the reciprocal axes of the conventional cell.", "The remaining notes are on the crystal's structure and ground state.", "r²SCAN can choose the wrong magnetic order, or give one to a crystal that really has none."], "caution": "Some of these results are doubtful; see the notes after them.", "values": {"electron_mass_mₑ": 26, "electron_masses_by_direction_mₑ": {"along b": 11, "at 7° from a": 50, "at 7° from the normal to the ab plane": "over 50"}, "electron_density_of_states_mass_mₑ": 19, "effective_density_of_conduction_states_at_300_K_per_cm3": 2e+21, "conduction_bottom_at": "zone-boundary point k = (0.5, 0.5, 0)", "distance_to_the_next_conduction_band_of_its_spin_eV": 3.47, "hole_mass_mₑ": 9.6, "hole_masses_by_direction_mₑ": {"along b": 5.9, "at 6° from a": 7.8, "at 6° from the normal to the ab plane": "over 50"}, "hole_density_of_states_mass_mₑ": 9.1, "effective_density_of_valence_states_at_300_K_per_cm3": 6.9e+20, "valence_top_at": "zone-boundary point k = (0, 0, 0.5)", "distance_to_the_next_valence_band_of_its_spin_eV": 0.28}, "structure": {"cell": {"a": 8.845, "b": 6.161, "c": 7.554, "beta": 119.71}, "sites": [["Na", "2a", 0.0001, 0, 0], ["Cu", "4b", 0.2481, 0.2476, 0.501], ["H", "2a", 0.2068, 0, 0.7203], ["H", "2a", 0.7878, 0, 0.2732], ["H", "2a", 0.9815, 0, 0.4896], ["S", "2a", 0.4094, 0, 0.1962], ["S", "2a", 0.5895, 0, 0.8038], ["O", "2a", 0.1551, 0, 0.5712], ["O", "2a", 0.2862, 0, 0.9788], ["O", "2a", 0.3128, 0, 0.3097], ["O", "2a", 0.6879, 0, 0.6923], ["O", "2a", 0.7119, 0, 0.0217], ["O", "2a", 0.8402, 0, 0.4235], ["O", "4b", 0.022, 0.3014, 0.2505], ["O", "4b", 0.4771, 0.1986, 0.7486]], "relaxed_in": "r²SCAN", "starting_structure": "a calculated one from the Alexandria database"}, "ground_state": {"method": "r²SCAN", "program": "dft", "energy_above_hull_meV_per_atom": 0, "magnetic_order": "antiferromagnetic"}, "notes_on_the_results": {"notes": ["Electrons, whose edge lies at the zone-boundary point k = (0.5, 0.5, 0): 10.7 mₑ along b, 49.5 at 7° from a and 370 at 7° from the normal to the ab plane, with a harmonic mean of 25.8. Their density-of-states mass, with all bands and valleys, is 18.8 mₑ. At the edge's own wavevector, the next band of its spin lies 5.33 eV higher. Among the states within 0.1 eV of the edge, that vertical distance falls to about 3.47 eV.", "Holes, whose edge lies at the zone-boundary point k = (0, 0, 0.5): 5.93 mₑ along b, 7.79 at 6° from a and 67 at 6° from the normal to the ab plane, with a harmonic mean of 9.62. Their density-of-states mass, with all bands and valleys, is 9.08 mₑ. At the edge's own wavevector, the next band of its spin lies 0.45 eV lower. Among the states within 0.1 eV of the edge, that vertical distance falls to about 0.28 eV.", "The gap of these bands, 1.52 eV, is well under HSE06's, 4.21, but HSE06 can overstate the gaps of such compounds, so either may be the nearer.", "The remaining notes are on the crystal's structure and ground state.", "Without a U, the gap in r²SCAN of a compound with moments on an open d shell can be several times too narrow."], "on_the_method": {"known_error": "We have no test on magnets or on bands as narrow as its electrons' and holes', whose masses depend strongly on the functional, and whose real carriers often hop as small polarons."}}, "run_times": {"this_property": ["r²SCAN single point with band energies, 4 runs (18 atoms, 245 k-points, spin-polarised): from 61 s (bands at 152 k-points) to 1.7 min (bands at 320 k-points) on 16 vCPUs (Intel Xeon), summing to 5.3 min.", "BoltzTraP2, band interpolation and Boltzmann transport (18 atoms, 6 bands, 426 irreducible k-points): 4 s on 4 vCPUs (AMD EPYC).", "Together these used 85 vCPU-minutes."]}}